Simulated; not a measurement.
{"material": "amorphous SiO₂/largely crystalline HfO₂ with an oxide layer of Mg, at 3.6×10¹⁴ cations/cm²", "family": "thinner and thicker dipole layers between amorphous silica and largely crystalline hafnia", "design": {"dopant": "Mg", "codopant": null, "share": 50, "cations": 4}, "added_cations_1e14_per_cm2": {"Mg": 3.63}, "method": "Learned potentials made this structure. NEP89 quenched the two films, and PET-MAD relaxed them, and then, with every mass set to 25 u, melted the middle of the stack at 5000 K, held it at 3200 K for 4.5 ps, cooled it to 1400 K in 9 ps and then to 100 K, and relaxed it. r²SCAN at 500 eV (PAW, Γ point, dipole correction) then relaxed it for up to 12 steps, towards 0.12 eV/Å. Atoms tagged 0 stayed where the potentials put them, and those tagged 2 moved as one body. The undoped stacks' and crystalline oxides' values were calculated beforehand in the DFT code, with the same PAW files. A threshold shift is the vacuum step of a blank, which is the same stack with a layer of HfO₂, less this stack's. The blank's layer has as many cations as this one. What HSE06 adds to the blank is taken from a blank with eight. No cell was tested for whether bonds still join the silica to the hafnia.", "check_against_measurements": "At this dose the method failed its check. With La, Al and Y, mean shifts from the blank were 0.165 V off, where predicting no shift gives 0.166, though the three came out in the measured order. From the stack with no layer, which wasn't the check's zero, they were 0.05 V off. The measured values were interpolated or scaled from other doses, and the other elements and quantities are unchecked at this one. Measured with Mg alone, in other stacks: −0.2 V (Ritzenthaler et al., ICICDT 2015) and −0.5 V (Sato et al., VLSI Symposium 2008), both at unknown doses.", "limits": "There is no silicon channel, gate metal or fixed charge, and the layer was put at the interface by hand. The potentials have no explicit long-range electrostatics. PET-MAD's energies favour large dipoles more than r²SCAN's do, so it probably exaggerates differences between layers. The slab's free faces can set its gap. The melt's height is fixed by an assumed volume for each oxide, which the added thickness mostly repeats.", "note": "This is one small glass. Its step scatters from glass to glass by 0.6 to 1.2 V, depending on the layer, so only the mean of many is a prediction. A state's shares are as the DFT code divides it among the atoms, and another division would give other shares.", "zero_of_the_shifts": "The blank only adds HfO₂ to HfO₂, which should shift nothing, yet its vacuum step lies 0.21 ± 0.05 V from that of the stack with no layer, for an unknown cause. So the zero of these shifts is unsure by about that much, and those from the blank were mostly more negative than the measured ones.", "threshold_shift_of_all_cells_V": {"mean": -0.235, "standard_error": 0.078, "cells": 127, "mean_from_the_stack_with_no_layer": -0.021}, "r2SCAN": {"vacuum_step_hafnia_less_silica_eV": -0.503, "slab_gap_eV": 4.137, "highest_filled_state_shares": {"O": 0.96, "Si": 0.0, "Hf": 0.04, "Mg": 0.0}, "lowest_empty_state_shares": {"O": 0.64, "Si": 0.18, "Hf": 0.12, "Mg": 0.07}, "threshold_shift_V": -0.304, "largest_force_left_eV_per_angstrom": 0.058, "dopants": {"Mg": {"effective_coordination_number": 4.29, "oxygen_bond_angstrom": 2.072, "share_of_its_oxygens_on_Si": 0.57, "share_of_its_oxygens_on_Hf": 0.79}}, "Si_O_Si_bridges": 43, "oxygens_on_one_Si": 10, "O_O_bonds": 0}, "HSE06_on_that_structure": {"vacuum_step_hafnia_less_silica_eV": -0.588, "slab_gap_eV": 5.17}, "structure_from_the_learned_potentials": {"cell_angstrom": [10.5, 10.5, 27.0], "elements": "O Si Si O O Si Si O O Si O O Si O O O O O Si O O O O O O O O O Si O O Si O O O Si Si O O O Si O O O Si O O Si O O Si Si Si O Si O O O O Si O O Si Si Si O Si Si O O O O Hf Hf O Hf Hf O O O Hf Hf O O O O O O O O O O Hf O O O Hf Hf Hf O O O O O O Hf O Hf O O O O O O O O O Hf Hf Hf O O O Hf O O O Hf O O Hf Hf Hf O O Hf O O Hf O O Hf O Hf O O Mg Mg O Mg Mg O", "tags": "10001011111010010011000010101010111011110000100001011100011010100010011012111211221212221212222112122111222112121122222121111112121121222211112211111111", "positions_angstrom": [[7.454, 0.065, 9.537], [2.773, 7.508, 5.9], [5.548, 6.995, 6.704], [3.584, 1.217, 7.645], [2.349, 1.869, 9.899], [3.217, 6.475, 8.41], [10.184, 4.974, 10.426], [2.607, 4.014, 11.259], [0.267, 10.405, 10.032], [4.412, 9.724, 10.846], [7.622, 2.586, 9.091], [2.497, 7.604, 7.499], [1.612, 2.734, 11.064], [8.548, 8.969, 5.742], [0.393, 4.509, 6.478], [8.223, 7.691, 13.905], [6.854, 7.806, 7.216], [10.115, 5.268, 8.841], [3.743, 1.452, 9.196], [2.89, 9.306, 11.172], [9.142, 8.653, 8.312], [6.147, 5.694, 5.942], [2.276, 0.732, 5.512], [8.913, 0.657, 7.279], [0.808, 5.885, 11.144], [10.33, 0.14, 5.134], [2.346, 1.675, 14.788], [8.212, 4.478, 7.186], [7.365, 4.674, 11.628], [4.796, 1.503, 5.362], [9.795, 0.748, 13.796], [2.027, 4.667, 6.432], [0.898, 8.225, 9.66], [7.645, 3.223, 12.32], [4.927, 2.422, 9.719], [0.05, 9.358, 8.732], [6.144, 3.356, 9.227], [5.488, 0.362, 11.622], [5.64, 8.283, 13.579], [0.806, 9.096, 12.461], [6.69, 4.342, 6.643], [7.545, 0.778, 5.018], [4.416, 7.71, 5.747], [2.776, 3.269, 6.022], [6.771, 7.064, 13.658], [5.593, 3.934, 7.785], [2.401, 5.958, 5.464], [9.656, 5.201, 7.294], [9.346, 6.672, 6.683], [7.915, 9.808, 12.003], [8.824, 0.057, 5.747], [2.419, 5.638, 11.252], [1.221, 9.268, 10.898], [8.759, 5.286, 11.081], [1.202, 10.078, 5.84], [2.55, 5.073, 7.92], [4.798, 6.534, 8.064], [0.113, 3.393, 10.706], [3.114, 6.434, 10.012], [6.364, 1.635, 5.775], [6.359, 4.484, 10.352], [6.475, 1.238, 7.358], [6.796, 9.967, 10.905], [3.366, 1.736, 6.129], [7.773, 1.135, 8.341], [0.888, 9.844, 7.43], [4.347, 8.671, 14.576], [8.456, 7.984, 7.008], [6.737, 3.186, 5.53], [3.006, 6.232, 12.615], [4.202, 10.441, 9.452], [1.851, 8.677, 5.246], [1.08, 10.301, 17.473], [4.584, 2.2, 21.556], [5.71, 8.727, 10.644], [6.464, 0.599, 16.333], [2.451, 6.058, 16.324], [2.833, 1.051, 21.98], [7.886, 1.692, 17.117], [9.932, 4.413, 13.713], [2.831, 10.117, 20.452], [6.336, 10.116, 20.451], [2.926, 10.048, 18.27], [4.584, 3.453, 19.974], [6.519, 4.668, 18.187], [6.336, 8.743, 21.921], [9.834, 8.742, 21.932], [8.095, 8.705, 19.969], [4.867, 3.263, 13.511], [2.832, 6.304, 21.981], [8.65, 7.021, 16.865], [4.584, 0.728, 20.165], [9.831, 4.862, 20.457], [8.083, 5.98, 20.161], [6.335, 1.051, 21.979], [1.223, 1.812, 12.319], [8.09, 8.733, 17.784], [4.583, 7.45, 21.553], [6.922, 6.005, 16.738], [1.076, 8.704, 19.969], [8.086, 3.455, 19.972], [3.154, 7.404, 17.565], [6.624, 5.901, 12.485], [6.355, 10.036, 18.194], [1.083, 0.731, 20.164], [2.83, 4.864, 20.459], [4.582, 5.978, 20.166], [1.095, 3.582, 17.906], [1.032, 1.716, 17.379], [6.335, 3.492, 21.927], [2.625, 4.788, 18.154], [8.086, 0.731, 20.161], [7.954, 9.601, 15.982], [0.822, 4.637, 16.225], [1.082, 3.453, 19.977], [2.829, 8.743, 21.921], [6.333, 6.302, 21.98], [8.086, 2.198, 21.554], [6.333, 4.864, 20.456], [9.892, 5.558, 15.178], [4.585, 8.703, 19.969], [6.173, 6.139, 14.888], [3.611, 4.704, 15.458], [4.493, 8.738, 17.881], [3.151, 9.482, 13.837], [9.788, 9.8, 18.27], [6.233, 7.557, 17.766], [8.085, 7.45, 21.552], [6.864, 0.731, 14.272], [9.829, 3.49, 21.93], [8.349, 9.9, 13.963], [1.348, 0.279, 13.879], [1.08, 7.451, 21.553], [8.282, 4.535, 16.156], [9.83, 6.299, 21.981], [9.834, 10.112, 20.454], [9.833, 1.047, 21.982], [1.081, 5.979, 20.165], [3.882, 2.787, 15.107], [3.655, 7.24, 14.927], [9.808, 4.334, 18.384], [8.078, 3.441, 17.862], [2.833, 3.493, 21.932], [1.083, 2.197, 21.559], [0.981, 6.841, 15.052], [0.946, 9.828, 15.602], [9.689, 2.683, 12.847], [6.17, 1.976, 12.846], [4.907, 9.444, 15.916], [4.456, 5.425, 13.786], [1.991, 7.69, 13.576], [5.066, 1.962, 16.383]]}, "structure_after_r2SCAN": {"cell_angstrom": [10.5, 10.5, 27.0], "elements": "O Si Si O O Si Si O O Si O O Si O O O O O Si O O O O O O O O O Si O O Si O O O Si Si O O O Si O O O Si O O Si O O Si Si Si O Si O O O O Si O O Si Si Si O Si Si O O O O Hf Hf O Hf Hf O O O Hf Hf O O O O O O O O O O Hf O O O Hf Hf Hf O O O O O O Hf O Hf O O O O O O O O O Hf Hf Hf O O O Hf O O O Hf O O Hf Hf Hf O O Hf O O Hf O O Hf O Hf O O Mg Mg O Mg Mg O", "tags": "10001011111010010011000010101010111011110000100001011100011010100010011012111211221212221212222112122111222112121122222121111112121121222211112211111111", "positions_angstrom": [[7.463, 0.056, 9.529], [2.773, 7.508, 5.9], [5.548, 6.995, 6.704], [3.584, 1.217, 7.645], [2.368, 1.805, 9.912], [3.217, 6.475, 8.41], [10.187, 4.935, 10.414], [2.602, 3.972, 11.223], [0.276, 10.389, 10.032], [4.432, 9.666, 10.793], [7.628, 2.584, 9.081], [2.497, 7.604, 7.499], [1.601, 2.692, 11.042], [8.548, 8.969, 5.742], [0.393, 4.509, 6.478], [8.218, 7.596, 13.894], [6.854, 7.806, 7.216], [10.115, 5.268, 8.841], [3.758, 1.416, 9.197], [2.9, 9.28, 11.121], [9.142, 8.653, 8.312], [6.147, 5.694, 5.942], [2.276, 0.732, 5.512], [8.913, 0.657, 7.279], [0.805, 5.848, 11.136], [10.33, 0.14, 5.134], [2.36, 1.622, 14.712], [8.212, 4.478, 7.186], [7.373, 4.613, 11.615], [4.796, 1.503, 5.362], [9.789, 0.668, 13.773], [2.027, 4.667, 6.432], [0.897, 8.204, 9.63], [7.646, 3.154, 12.286], [4.942, 2.385, 9.717], [0.05, 9.358, 8.732], [6.141, 3.338, 9.221], [5.501, 0.278, 11.594], [5.635, 8.209, 13.538], [0.819, 9.033, 12.427], [6.69, 4.342, 6.643], [7.545, 0.778, 5.018], [4.416, 7.71, 5.747], [2.776, 3.269, 6.022], [6.76, 6.988, 13.642], [5.593, 3.934, 7.785], [2.401, 5.958, 5.464], [9.656, 5.201, 7.294], [9.346, 6.672, 6.683], [7.926, 9.675, 11.961], [8.824, 0.057, 5.747], [2.414, 5.593, 11.232], [1.233, 9.234, 10.872], [8.757, 5.233, 11.064], [1.202, 10.078, 5.84], [2.55, 5.073, 7.92], [4.798, 6.534, 8.064], [0.128, 3.356, 10.625], [3.11, 6.415, 10.01], [6.364, 1.635, 5.775], [6.353, 4.46, 10.346], [6.475, 1.238, 7.358], [6.81, 9.891, 10.874], [3.366, 1.736, 6.129], [7.773, 1.135, 8.341], [0.888, 9.844, 7.43], [4.338, 8.602, 14.531], [8.456, 7.984, 7.008], [6.737, 3.186, 5.53], [3.001, 6.173, 12.595], [4.232, 10.403, 9.407], [1.851, 8.677, 5.246], [1.067, 10.226, 17.448], [4.562, 2.104, 21.494], [5.722, 8.665, 10.568], [6.465, 0.526, 16.28], [2.419, 5.985, 16.289], [2.811, 0.956, 21.918], [7.895, 1.621, 17.033], [9.92, 4.351, 13.665], [2.809, 10.021, 20.39], [6.314, 10.02, 20.389], [2.916, 9.967, 18.214], [4.562, 3.357, 19.912], [6.505, 4.585, 18.133], [6.314, 8.647, 21.859], [9.812, 8.646, 21.87], [8.073, 8.609, 19.907], [4.866, 3.206, 13.475], [2.81, 6.208, 21.919], [8.632, 6.942, 16.836], [4.562, 0.632, 20.103], [9.809, 4.766, 20.395], [8.061, 5.885, 20.099], [6.313, 0.955, 21.917], [1.184, 1.779, 12.292], [8.071, 8.657, 17.74], [4.561, 7.354, 21.491], [6.904, 5.932, 16.709], [1.054, 8.608, 19.907], [8.064, 3.359, 19.91], [3.145, 7.323, 17.518], [6.631, 5.825, 12.477], [6.346, 9.969, 18.13], [1.061, 0.636, 20.102], [2.808, 4.768, 20.397], [4.56, 5.882, 20.104], [1.077, 3.5, 17.85], [1.03, 1.635, 17.313], [6.313, 3.396, 21.865], [2.6, 4.706, 18.089], [8.064, 0.635, 20.098], [7.942, 9.512, 15.929], [0.787, 4.572, 16.181], [1.06, 3.357, 19.915], [2.807, 8.648, 21.858], [6.312, 6.207, 21.917], [8.064, 2.102, 21.492], [6.312, 4.769, 20.394], [9.868, 5.495, 15.135], [4.563, 8.607, 19.907], [6.132, 6.082, 14.866], [3.588, 4.648, 15.412], [4.476, 8.657, 17.826], [3.159, 9.43, 13.783], [9.766, 9.721, 18.213], [6.215, 7.48, 17.728], [8.063, 7.354, 21.49], [6.87, 0.644, 14.212], [9.807, 3.394, 21.868], [8.345, 9.817, 13.935], [1.352, 0.21, 13.86], [1.058, 7.355, 21.491], [8.255, 4.47, 16.102], [9.808, 6.203, 21.919], [9.812, 10.016, 20.392], [9.811, 0.951, 21.92], [1.059, 5.883, 20.103], [3.881, 2.74, 15.07], [3.622, 7.186, 14.881], [9.788, 4.249, 18.322], [8.065, 3.361, 17.803], [2.811, 3.397, 21.87], [1.061, 2.102, 21.497], [0.948, 6.786, 15.018], [0.956, 9.765, 15.568], [9.68, 2.593, 12.874], [6.172, 1.918, 12.831], [4.902, 9.369, 15.865], [4.44, 5.366, 13.754], [1.98, 7.628, 13.563], [5.07, 1.89, 16.318]]}, "run_times": ["melt and quench of 2 cells with the learned potential PET-MAD, 64 runs (152 atoms): 2,771 to 5,399 s each on 4 vCPUs (AMD EPYC, Intel Xeon).", "r²SCAN relaxation, 128 runs (152 atoms): 72 to 537 s each on 16 vCPUs (AMD EPYC, Intel Xeon).", "HSE06 single point, 4 runs (152 atoms): 340 to 747 s each on 16 vCPUs (AMD EPYC, Intel Xeon)."]}